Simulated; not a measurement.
{"formula": "Sr2NiPd4Sn3", "space_group": "P-4m2", "property": "Mössbauer parameters", "of": {"nucleus": "119Sn"}, "method": {"name": "r²SCAN", "program": "dft", "known_error": "In our tests its isomer shifts missed 27 measured ones by 0.12 mm/s on average, and its splittings were typically a quarter off, and too large for tin(II)."}, "notes": ["The parameters are for atoms at rest. Velocities are for the γ ray of 23.87 keV. The splitting has the sign of eQVzz, for the excited level's tabulated quadrupole moment Q of −132 mb (Stone, IAEA, INDC(NDS)-0833, 2021). A site's number counts its element's sites in the structure's order.", "The hyperfine field rests on the calculated magnetic order, leaves out its orbital and dipolar parts, and isn't given as a value. At Sb in Pd₂MnSb it was 15% too large (Phys. Rev. C 13, OSTI 7362589).", "The isomer shift is against CaSnO₃ or SnO₂, from the density at the nucleus by a straight line that is fitted to the measured shifts of 27 sites. How well it ranks similar crystals hasn't been tested.", "Spin–orbit coupling is left out, which can move the gradients at and beside Sn. In our tests it moved some heavy elements' by next to nothing, and Bi's in Bi₂Se₃ by over half.", "The gradients are those of the magnetic state, whose order, uneven filling of the orbitals or slight distortion can give a site a gradient or an asymmetry that the structure's symmetry forbids.", "A range runs over a site's atoms, which the magnetic state makes differ.", "The remaining notes are on the crystal's structure and ground state.", "r²SCAN can give a metal moments that are too large, or that the real one lacks, and can choose the wrong order."], "caution": "The crystal's structure or ground state is in some doubt; see the notes after the results.", "structure": {"cell": {"a": 4.519, "c": 10.788}, "sites": [["Sr", "2g", 0, 0.5, 0.2423], ["Ni", "1a", 0, 0, 0], ["Pd", "1c", 0.5, 0.5, 0.5], ["Pd", "1d", 0, 0, 0.5], ["Pd", "2g", 0, 0.5, 0.8753], ["Sn", "1b", 0.5, 0.5, 0], ["Sn", "2g", 0, 0.5, 0.6292]], "relaxed_in": "r²SCAN", "starting_structure": "a calculated one from the Alexandria database"}, "values": {"sites": {"Sn1": {"isomer_shift_mm_per_s": 1.84, "quadrupole_splitting_mm_per_s": 0.68, "Vzz_1e21_V_per_m2": -8.2, "asymmetry": 0.19, "Vzz_axis": "along c", "contact_hyperfine_field_T": null}, "Sn2": {"isomer_shift_mm_per_s": {"from": 1.81, "to": 1.83}, "quadrupole_splitting_mm_per_s": {"from": 0.09, "to": 0.19}, "Vzz_1e21_V_per_m2": {"from": -2.1, "to": -1.05}, "asymmetry": {"from": 0.64, "to": 0.74}, "Vzz_axis": "along c (towards a neighbouring Pd)", "contact_hyperfine_field_T": null}}, "mean_isomer_shift_mm_per_s": 1.83}, "ground_state": {"method": "r²SCAN", "program": "dft", "energy_above_hull_meV_per_atom": 90, "magnetic_order": "antiferromagnetic", "kind_of_order_is_decided_in_this_method": false}, "notes_on_the_results": {"notes": ["At Sn1 the calculation gives a contact hyperfine field of zero.", "At Sn2, a coarser mesh of k-points changes the quadrupole splitting by 0.02 mm/s.", "At Sn2 the calculation gives a contact hyperfine field of size 0.0 to 0.7 T.", "By Löwdin's projections, Sn1's valence shell holds 1.37 s and 2.90 p electrons, of which the p orbital along the axis of Vzz holds 1.01 electrons, and the two across it 0.94 each on average; Sn2's valence shell holds 1.35 s and 2.84 p electrons, of which the p orbital along the axis of Vzz holds 0.94 electrons, and the two across it 0.95 each on average. These counts move charge from anions to cations, so they compare only between sites with like neighbours, and to about 0.03 electron. In our tests an imbalance of under 0.2 electron followed the gradient poorly. In a few test crystals an s electron was worth about +3.6 mm/s of shift, and a p electron −0.4.", "The remaining notes are on the crystal's structure and ground state.", "The magnetic order is undecided, since the lowest states are too close to rank with confidence.", "In its magnetic order, a distortion strains the crystal by up to 0.4% and shifts atoms by up to 0.04 Å, which is averaged out in the structure that is given."]}, "run_times": {"this_property": ["r²SCAN single point with electric field gradients, 2 runs (20 atoms, spin-polarised): 2.7 min (216 k-points) and 3.5 min (400 k-points) on 16 vCPUs (Intel Xeon).", "r²SCAN single point (20 atoms, 256 k-points, spin-polarised): 3.7 min on 16 vCPUs (Intel Xeon).", "Together these used 2.6 vCPU-hours."]}}